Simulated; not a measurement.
{"formula": "Tl2HgCl2", "space_group": "Cmcm", "property": "Bader charges", "method": {"name": "r²SCAN+rVV10, with Bader's analysis of the density", "program": "our DFT code", "known_error": "In our tests on over 100 crystals, our DFT code's and VASP's mean charges of an element differed by 0.01 e in the median, and by about 0.3 e at most, in perchlorates, where our DFT code's match a calculation with all the electrons."}, "notes": ["A Bader charge is not an oxidation state: in a salt it's usually smaller, and in an alloy it also counts how the atoms share the space.", "Our own script averages the atoms' charges, and gives any maximum of the density on a bond between two like atoms of a non-metal or metalloid to those atoms.", "The values leave out spin–orbit coupling.", "The remaining notes are on the crystal's structure and ground state.", "Without spin–orbit coupling, the gap in r²SCAN+rVV10 of a halide of Tl or Pb is typically about 10% too narrow.", "With spin–orbit coupling a gap in r²SCAN+rVV10 is usually too narrow, so it needn't be nearer the real one than the gap without."], "caution": "The crystal's structure or ground state is in some doubt; see the notes after the results.", "structure": {"cell": {"a": 5.209, "b": 19.973, "c": 5.458}, "sites": [["Tl", "4c", 0, 0.0752, 0.25], ["Tl", "4c", 0, 0.2693, 0.25], ["Hg", "4c", 0, 0.4601, 0.25], ["Cl", "4c", 0, 0.6562, 0.25], ["Cl", "4c", 0, 0.852, 0.25]], "relaxed_in": "r²SCAN+rVV10", "starting_structure": "a calculated one from the Alexandria database"}, "values": {"mean_charges_e": {"Tl": 0.7, "Hg": 0.01, "Cl": -0.7}, "mean_basin_volumes_Å3": {"Tl": 28.2, "Hg": 31.0, "Cl": 27.2}}, "ground_state": {"method": "r²SCAN+rVV10", "program": "our DFT code", "energy_above_hull_meV_per_atom": 62, "magnetic_order": "none"}, "notes_on_the_results": {"notes": ["The remaining notes are on the crystal's structure and ground state.", "The crystal's relaxation began in space group P2_1/m with 10 atoms in the primitive cell, and ended within 0.03 Å of the higher symmetry of space group Cmcm.", "The crystal's strongest bonds, judged by their lengths, formed layers before its relaxation, and now form a three-dimensional network."]}, "run_times": {"this_property": ["Our DFT code, r²SCAN+rVV10 single point with Bader charges (10 atoms, 140 k-points): 12 s on 16 vCPUs (Intel Xeon)."]}}